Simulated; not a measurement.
{"title": "Selective deposition: HfCl₄ [hafnium tetrachloride] on a layer of the inhibitor benzotriazole on amorphous Si₃N₄ with 4.3 NH₂ and 4.3 NH per nm²", "layer": {"each_molecule_binds_by": "benzotriazole + NH₂* → C₆H₄N₃* + NH₃", "molecules_in_the_full_cell": 4, "molecules_per_nm2": 3.4, "note": "The layer is taken as given here, whether or not it would form and last at a process's temperature."}, "notation": "A star marks what is bound to the surface, and an inhibitor's group is written as its formula in square brackets.", "series": [{"series": "Selective deposition: HfCl₄ [hafnium tetrachloride] on a layer of benzotriazole on each surface", "what_changes": "the surface"}, {"series": "Selective deposition: each precursor on a layer of benzotriazole on amorphous Si₃N₄ with 4.3 NH₂ and 4.3 NH per nm²", "what_changes": "the precursor"}, {"series": "Selective deposition: HfCl₄ [hafnium tetrachloride] on a layer of each inhibitor on amorphous Si₃N₄ with 4.3 NH₂ and 4.3 NH per nm²", "what_changes": "the inhibitor"}], "method": {"slab": "The slab was cut from a glass that learned NEP potentials quenched from the melt, and that r²SCAN+rVV10 relaxed to zero stress. Its lower part is held, and the cut bonds there are capped with H. The learned PET-MAD-S 1.6 annealed both the glass and the slab's top, and r²SCAN+rVV10 then chose among several forms. Learned potentials proposed the layer's packing. For this record DFT relaxed all but the 39 held atoms of the slab's 145 (Si₃₁C₂₄H₃₆N₅₄), in a periodic cell of 10.73 by 10.87 Å at 87° (1.16 nm²) that is 30 Å high. Those atoms and that height are the full layer's.", "dft": "Plane-wave PAW DFT, with a cutoff of 510 eV (around which the plane waves fade out), the Γ point alone, Gaussian smearing of 0.01 eV and a dipole correction. Each gas is one molecule in a box, at the same cutoff. Structures were converged on r²SCAN+rVV10's own forces, to 0.05 eV/Å, or at worst 0.1, unless a doubt says otherwise, by our optimiser, in which a learned potential only chooses the next point. Each energy is then a single point with a search for lower electronic states, magnetic ones included. The values in HSE06-D3(BJ), optB88-vdW, rev-vdW-DF2 and ωB97M-V are such single points on r²SCAN+rVV10's structures, and not those methods' own minima or saddles.", "search": "The structures were proposed by the potential PET-MAD (PET-MAD-S 1.6, learned from r²SCAN without spin), with D3(BJ) added. For binding, the whole precursor was dropped on the layer from up to 32 starts, and the lowest were briefly annealed with the layer. A reaction's own start counts as bound too, unless the potential's way in to it has a hump that would hinder it. A lower start behind such a hump is noted, or listed as a reaction if it binds by over 1.8 eV. Each search's energies count from the lowest, in DFT, of a few forms of the layer alone, among them any lower one that it had itself made. These reactions were searched, unless a note says otherwise: the sort that is fastest on the clean face and up to two others, at the roomiest places that the layer leaves, and the likeliest of a few sorts of attack on the inhibitor. For each, the precursor was lowered into the layer from up to 32 starts, held with its bonds half made, and annealed. The lowest structures were climbed to saddles, or scanned along those bonds. Where the top was low, the precursor was also drawn back out by stages, to look for a higher point on its way in. DFT then converged the best path's top and its products, but didn't follow the path between them. A saddle has a negative curvature in DFT along the reacting bonds, and may have soft unstable motions besides. Where none was reached, the top is a structure that springs held, without the springs' energy, which can lie above or below the true saddle. Where the way in has a top too, the values are for the one whose free energy at 500 K is estimated to be higher, and each rate takes whichever is higher by its own method and temperature. A second learned potential also annealed some of the best structures, and its structure is used where DFT found that clearly lower. A lower pose or path, or another reaction altogether, may exist.", "warnings": "The optimiser's points go through the program's interface for dynamics, which can warn of a trajectory's energy whenever the search jumps to an unrelated structure. A real change of electronic state at a given structure shows against its single point, and is then listed as a doubt.", "states": "All of these are r²SCAN+rVV10's, unless a key names another method. An atom's number is its place in the cell, and a bonded neighbour is any atom within about 1.3 times the sum of the covalent radii, which at a saddle can be a mere contact. Energies count from the surface before the step, with any arriving gas far away. A slab's gap and edges are those of the whole thin slab at its k-points, surface states and underside included, so they aren't the material's own. The dipole is the whole cell's, and is positive where its positive end is on top. The room above a site is the mean distance to the inhibitors' nearest heavy atom from points 1.5, 3 and 4.5 Å above it, each counted up to 6 Å. Positions are those of the precursor and the atoms that hold it, with the vacuum along +z.", "rates": "Rates are by transition-state theory, from each named method's energies on r²SCAN+rVV10's structures, with a value for each temperature. The spread is the range of the methods' logarithms. rev-vdW-DF2 and optB88-vdW are close kin, so their agreement shows little. Gases are ideal, with their translation, rigid rotation, symmetry number and spin. Vibrations from the clean face are r²SCAN+rVV10's harmonic ones for the same sort of state without the inhibitor, so they leave out any entropy that crowding takes. Estimated vibrations come from a rule of ours, which turns a gas's rigid motions into soft vibrations and is fitted to calculated ones, so their prefactors are only typical ones. On 919 calculated states, most of them outside that fit, it misses the free energy's thermal part by 12% on average (about 13-fold in a rate at 280 °C), and by far more with bulky ligands, so it's shifted to match a like calculated state where there is one. Every site is taken to cover 0.2 nm², to match the calculated one, to ignore its neighbours and to trap each molecule that strikes it while it's empty. Desorption follows from that by detailed balance. “At once” marks a constant over kT/h, about 10¹³ s⁻¹, where this theory fails and no spread is given. A reaction's rate is how fast an unreacted site is converted for good, if that were its only reaction. A product can fall back until its by-product leaves, or until a further step uses it up, which is assumed to take a second. Only the time that a site spends unreacted is counted, so a rate can exceed that step's. The rate includes the wait for a molecule, so it can't exceed the collisions, and methods that all reach that limit may still differ on the barrier. Tunnelling, other conformers and a weakly bound molecule's free gliding are left out, so the spread isn't the whole error. These are single steps on an ideal face, and not rates of growth."}, "known_errors": ["This method's transition states missed our check against measurements: r²SCAN+rVV10 put 18 of 19, mostly of small molecules on silicon and metals, lower against the gas than experiments do, and was off by 0.38 eV on average (76% of their mean size, or 3.7 decades in a rate at 250 °C), and rev-vdW-DF2 by 0.30 eV (59%). A second check judged r²SCAN+rVV10's mean errors by pass marks that we fixed beforehand. Its measurements are mostly of small molecules, and its desorptions mostly of weakly bound ones, near 200 K. The 55 free-energy barriers to desorption from metals were 22% off, mostly too high, which passes, but is no better than guessing one value for all (rev-vdW-DF2 was 30% off, mostly too low, and misses). Without Au and Ag r²SCAN+rVV10's error is 32%, which would miss. The 31 on bare oxides and graphite were 18% off, which passes (rev-vdW-DF2 was 29% off, and misses). The 20 prefactors of desorption were 1.5 decades off, mostly too high, which only just passes, but is no better than guessing one value for all. The 16 free-energy barriers to a first reaction on metals were 26% off, mostly too low, which misses (rev-vdW-DF2 was 26% off, mostly too low, and misses). The 14 free-energy barriers to a layer's decomposition on metals were 51% off, mostly too high, which misses, and is no better than guessing one value for all (rev-vdW-DF2 was 50% off, and misses). The worst was four times too high, in a perfect layer that left its fragments no free site, and 3 more layers gave no value. The 10 chances that a precursor reacts at a collision were 4.2 decades off, too high in 8, which misses, and is no better than guessing one value for all (rev-vdW-DF2 was 4.0 decades off, too high in 8, and misses). About half of those references are our estimates from the dose that saturates a face, whereas the calculation is for its best site. The 12 chances that H₂ or CH₄ reacts at a collision with a metal were 1.6 decades off, too high in 12, which passes (rev-vdW-DF2 was 1.0 decades off, too high in 10, and passes). The 43 full layers' densities were 27% off, which misses. On metals the outcome was right for 42 of 43 molecules that react on heating, and 18 of 27 that leave whole, which misses. Another 5 of its slowest cases hadn't ended. No rate was checked for a precursor of Mo, Ru or Hf, on a native oxide, or for any precursor on a layer.", "The layer is one packing in a small periodic cell, on an ideal slab, and a missing molecule repeats in every cell. A real layer has a range of gaps, and boundaries and dirt, and can spread aside to make room. A co-reactant can also change it, as by hydrolysing a silane's remaining ligands. So these numbers don't say whether a real film grows. No barrier in a layer has been checked against a measurement.", "Forty cases on layers were searched again, from another seed and with twice the effort. In r²SCAN+rVV10, 76 bound states moved by 0.06 eV on average (5% of the binding), and three were lower by 0.2 to 0.9 eV. 126 reactions' tops moved by 0.15 eV (13% of their mean distance from the gas's level): 12 were lower by 0.2 to 1.3 eV, and 14 higher by 0.2 to 1.0. So the fastest rate at 250 °C moved over a hundredfold on 17 of 75 faces. Both searches share their potentials and their rules for sites, and can miss the same path.", "Outside the rates, energies are electronic ones, extrapolated to no smearing, with no zero-point, thermal or entropy terms and no spin–orbit coupling. They hold for this slab and coverage, and the slab's size wasn't varied for this case.", "These are calculated steps on ideal slabs, and no forecast of whether or where a film grows, even where the methods agree. A rule that we built on such steps called 22 of 50 published cases of selective deposition rightly (44%), where always saying “no selectivity” gets 25.", "The Si₃N₄ slab isn't in its lowest form. The values here count from the slab as it was prepared, unless they say otherwise."], "doubts": ["This is one patch of 1.2 nm² of one glass, whose sites differ from each other and from other patches'. Its top has tetrahedra that share an edge, which may be unusually reactive."], "on_the_full_layer": {"the_layer_alone": {"room_above_the_roomiest_site_Å": 3.1, "gap_eV": {"r²SCAN+rVV10": 2.66, "HSE06-D3(BJ)": 3.65}, "band_edges_from_the_vacuum_eV": {"r²SCAN+rVV10": {"highest_filled": -4.93, "lowest_empty": -2.27}, "HSE06-D3(BJ)": {"highest_filled": -5.56, "lowest_empty": -1.91}}, "dipole_e_Å": 0.21}, "binding": {"value": {"quantity": "adsorption energy of the whole precursor, which is negative where it binds", "eV": {"r²SCAN+rVV10": -0.66, "HSE06-D3(BJ)": -0.77, "optB88-vdW": -0.76, "rev-vdW-DF2": -0.51, "ωB97M-V": -0.77}, "agreement": "The slab's 5 methods with dispersion agree on the sign, and span 0.26 eV, or 39% of r²SCAN+rVV10's value."}, "held_by": "no bond or hydrogen bond, going by distances", "shortest_distances_Å": {"its Hf to an inhibitor's C": 2.93}, "height_of_its_Hf_above_the_undisturbed_layer's_highest_heavy_atom_Å": 0.5, "bader_charge_of_the_bound_molecule_e": -0.06}, "reactions": [{"sort": "exchange of its Cl with the face's N–H", "equation": "N–H* + HfCl₄ → N–HfCl₃* + HCl"}, {"sort": "an attack at the N that anchors the inhibitor, with a ligand going to the face's Si", "equation": "[C₆H₄N₃]* + HfCl₄ → Cl* + [C₆H₄N₃]HfCl₃", "outcome": "DFT converged a saddle, which in the learned potential leads from the whole precursor to the products. On the way in between the inhibitors, the potential found no hump that lay above both its own top of the reaction and a level 1.1 eV under the gas.", "values": [{"quantity": "energy of the saddle, from the layer and the gas apart", "eV": {"r²SCAN+rVV10": 1.25, "HSE06-D3(BJ)": 1.09, "optB88-vdW": 1.14, "rev-vdW-DF2": 1.38, "ωB97M-V": 1.02}, "agreement": "The slab's 5 methods with dispersion agree on the sign, and span 0.36 eV, or 29% of r²SCAN+rVV10's value."}, {"quantity": "barrier, from the bound precursor to the saddle", "eV": {"r²SCAN+rVV10": 1.9, "HSE06-D3(BJ)": 1.86, "optB88-vdW": 1.89, "rev-vdW-DF2": 1.89, "ωB97M-V": 1.79}, "agreement": "The slab's 5 methods with dispersion span 0.11 eV, or 6% of r²SCAN+rVV10's value."}, {"quantity": "reaction energy with all the products on the surface, from the layer and the gas apart", "eV": {"r²SCAN+rVV10": -0.24, "HSE06-D3(BJ)": -0.42, "optB88-vdW": -0.32, "rev-vdW-DF2": -0.02, "ωB97M-V": -0.49}, "agreement": "The slab's 5 methods with dispersion agree on the sign, and span 0.47 eV, or 196% of r²SCAN+rVV10's value."}, {"quantity": "reaction energy with its last product in the gas, from the layer and the gas apart", "eV": {"r²SCAN+rVV10": 0.28, "HSE06-D3(BJ)": 0.27, "optB88-vdW": 0.42, "rev-vdW-DF2": 0.26, "ωB97M-V": 0.33}, "agreement": "The slab's 5 methods with dispersion agree on the sign, and span 0.16 eV, or 57% of r²SCAN+rVV10's value."}], "states": [{"state": "the reaction's top", "energy_eV": 1.25, "lengths_Å": {"Hf146–N125": 2.41, "Cl147–Si71": 2.3, "Hf146–Cl147": 2.62, "N125–Si71": 2.52}, "height_of_its_Hf_above_the_undisturbed_layer's_highest_heavy_atom_Å": -3.2, "bonded_neighbours_Å": {"Si71": "N66 1.74, N58 1.80, N70 1.81, Cl147 2.30", "N125": "N124 1.32, N126 1.35, Hf146 2.41", "Hf146": "N126 2.26, N125 2.41, N70 2.50, Cl148 2.36, Cl150 2.38, Cl149 2.38, Cl147 2.62", "Cl147": "Si71 2.30, Hf146 2.62"}, "bader_charges_e": {"Si71": 3.02, "N125": -0.36, "Hf146": 2.47, "Cl147": -0.69}, "gap_eV": {"r²SCAN+rVV10": 2.5, "HSE06-D3(BJ)": 3.18}, "dipole_e_Å": -0.17}, {"state": "the products on the surface", "energy_eV": -0.24, "lengths_Å": {"Hf146–N125": 2.23, "Cl147–Si71": 2.12, "Hf146–Cl147": 2.78, "N125–Si71": 4.44}, "height_of_its_Hf_above_the_undisturbed_layer's_highest_heavy_atom_Å": -2.9, "bonded_neighbours_Å": {"Si71": "N66 1.72, N70 1.74, N58 1.77, Cl147 2.12", "N125": "N124 1.31, N126 1.34, Hf146 2.23", "Hf146": "N126 2.18, N125 2.23, N72 2.45, Cl149 2.32, Cl148 2.41, Cl150 2.45, Cl147 2.78", "Cl147": "Si71 2.12, Hf146 2.78"}, "bader_charges_e": {"Si71": 3.13, "N125": -0.28, "Hf146": 2.5, "Cl147": -0.77}, "gap_eV": {"r²SCAN+rVV10": 2.89, "HSE06-D3(BJ)": 3.59}, "dipole_e_Å": -0.21}, {"state": "the surface without what leaves", "energy_eV": 0.28, "lengths_Å": {"Cl147–Si71": 2.05}, "bonded_neighbours_Å": {"Si71": "N66 1.74, N70 1.77, N58 1.79, Cl147 2.05", "Cl147": "Si71 2.05"}, "bader_charges_e": {"Si71": 3.13, "Cl147": -0.79}, "gap_eV": {"r²SCAN+rVV10": 2.66, "HSE06-D3(BJ)": 3.65}, "dipole_e_Å": 0.17}], "positions_Å": {"the reaction's top": "N58 -0.25 1.37 12.34; N66 2.15 2.66 12.40; N70 2.29 -0.09 13.39; Si71 1.30 1.41 13.25; N124 -1.42 0.43 15.20; N125 -0.14 0.76 15.21; N126 0.29 1.10 16.45; Hf146 1.88 -0.38 15.84; Cl147 2.51 2.05 15.11; Cl148 3.22 0.19 17.70; Cl149 0.45 -1.82 17.09; Cl150 3.18 -2.30 15.30"}}], "rates": {"celsius": [150, 250, 350], "gas_pressure_Pa": 10, "log10_collisions_with_a_site_per_second": [4.2, 4.1, 4.1], "the_whole_molecule": {"vibrations": "estimated", "entropy_of_adsorption_J_per_mol_K_at_250_C_and_1_bar": -164, "desorption": {"log10_prefactor_per_second_at_250_C": 16.5, "arrhenius_activation_energy_eV_at_250_C": {"r²SCAN+rVV10": 0.54, "rev-vdW-DF2": 0.4, "optB88-vdW": 0.65, "HSE06-D3(BJ)": 0.65, "ωB97M-V": 0.65}, "log10_rate_constant_per_second": {"r²SCAN+rVV10": [10.0, 11.2, 12.1], "rev-vdW-DF2": [11.7, 12.6, "at once"], "optB88-vdW": [8.8, 10.3, 11.2], "HSE06-D3(BJ)": [8.7, 10.2, 11.2], "ωB97M-V": [8.7, 10.2, 11.2], "spread": [3.0, 2.4, null]}}, "log10_share_of_sites_taken_if_it_did_not_react": {"r²SCAN+rVV10": [-5.8, -7.1, -8.0], "rev-vdW-DF2": [-7.5, -8.5, -9.1], "optB88-vdW": [-4.6, -6.1, -7.2], "HSE06-D3(BJ)": [-4.5, -6.1, -7.1], "ωB97M-V": [-4.5, -6.1, -7.1], "spread": [3.0, 2.4, 2.0]}}, "reactions": [{"equation": "N–H* + HfCl₄ → N–HfCl₃* + HCl"}, {"equation": "[C₆H₄N₃]* + HfCl₄ → Cl* + [C₆H₄N₃]HfCl₃, where the inhibitor's group is in square brackets", "vibrations": "estimated", "over_its_transition_state_from_the_bound_molecule": {"log10_prefactor_per_second_at_250_C": 10.8, "arrhenius_activation_energy_eV_at_250_C": {"r²SCAN+rVV10": 1.84, "rev-vdW-DF2": 1.82, "optB88-vdW": 1.82, "HSE06-D3(BJ)": 1.79, "ωB97M-V": 1.72}, "log10_rate_constant_per_second": {"r²SCAN+rVV10": [-11.1, -6.9, -4.1], "rev-vdW-DF2": [-10.9, -6.8, -4.0], "optB88-vdW": [-11.0, -6.8, -4.0], "HSE06-D3(BJ)": [-10.6, -6.5, -3.7], "ωB97M-V": [-9.7, -5.8, -3.1], "spread": [1.4, 1.1, 1.0]}}, "log10_reverse_rate_constant_per_second": {"r²SCAN+rVV10": [-5.1, -1.6, 0.8], "rev-vdW-DF2": [-4.1, -0.8, 1.4], "optB88-vdW": [-4.7, -1.3, 1.0], "HSE06-D3(BJ)": [-5.5, -1.9, 0.5], "ωB97M-V": [-5.4, -1.9, 0.5], "spread": [1.4, 1.1, 0.9]}, "desorption_of_its_by_product": {"log10_rate_constant_per_second": {"r²SCAN+rVV10": ["at once", "at once", "at once"], "rev-vdW-DF2": ["at once", "at once", "at once"], "optB88-vdW": [11.6, "at once", "at once"], "HSE06-D3(BJ)": [12.1, "at once", "at once"], "ωB97M-V": [10.6, 12.5, "at once"]}}, "log10_chance_that_a_colliding_molecule_reacts_before_it_leaves": {"r²SCAN+rVV10": [-21.0, -18.1, -16.1], "rev-vdW-DF2": [-22.6, -19.4, -17.2], "optB88-vdW": [-19.7, -17.1, -15.2], "HSE06-D3(BJ)": [-19.2, -16.6, -14.9], "ωB97M-V": [-18.4, -16.0, -14.3], "spread": [4.2, 3.4, 2.9]}, "log10_rate_per_site_per_second_if_it_were_the_only_reaction": {"r²SCAN+rVV10": [-16.9, -14.0, -12.0], "rev-vdW-DF2": [-18.4, -15.3, -13.1], "optB88-vdW": [-15.6, -12.9, -11.1], "HSE06-D3(BJ)": [-15.1, -12.5, -10.8], "ωB97M-V": [-14.2, -11.9, -10.3], "spread": [4.2, 3.4, 2.8]}}]}}, "on_the_layer_with_one_molecule_missing": {"the_layer_alone": {"room_above_the_roomiest_site_Å": 3.6, "gap_eV": {"r²SCAN+rVV10": 2.49, "HSE06-D3(BJ)": 3.46}, "band_edges_from_the_vacuum_eV": {"r²SCAN+rVV10": {"highest_filled": -4.85, "lowest_empty": -2.36}, "HSE06-D3(BJ)": {"highest_filled": -5.48, "lowest_empty": -2.02}}, "dipole_e_Å": 0.28}, "binding": {"value": {"quantity": "adsorption energy of the whole precursor, which is negative where it binds", "eV": {"r²SCAN+rVV10": -1.3, "HSE06-D3(BJ)": -1.55, "optB88-vdW": -1.39, "rev-vdW-DF2": -1.07, "ωB97M-V": -1.58}, "agreement": "The slab's 5 methods with dispersion agree on the sign, and span 0.51 eV, or 39% of r²SCAN+rVV10's value."}, "held_by": "bonding of its Hf to an inhibitor's N, bonding of its Hf to the face's N and hydrogen bonding of its Cl to the face's H", "shortest_distances_Å": {"its Cl to the face's H": 2.43, "its Hf to the face's N": 2.54, "its Hf to an inhibitor's N": 2.23}, "height_of_its_Hf_above_the_undisturbed_layer's_highest_heavy_atom_Å": -3.3, "bader_charge_of_the_bound_molecule_e": -0.14}, "reactions": [{"sort": "exchange of its Cl with the face's N–H", "equation": "N–H* + HfCl₄ → N–HfCl₃* + HCl"}, {"sort": "an attack at the N that anchors the inhibitor, with a ligand going to the face's Si", "equation": "[C₆H₄N₃]* + HfCl₄ → Cl* + [C₆H₄N₃]HfCl₃", "outcome": "DFT converged a saddle. On the way in between the inhibitors, the potential found no hump that lay above both its own top of the reaction and a level 1.1 eV under the gas.", "doubts": ["Some of these results are doubtful; see the notes after them."], "values": [{"quantity": "energy of the saddle, from the layer and the gas apart", "eV": {"r²SCAN+rVV10": -0.55, "HSE06-D3(BJ)": -0.81, "optB88-vdW": -0.64, "rev-vdW-DF2": -0.36, "ωB97M-V": -0.85}, "agreement": "The slab's 5 methods with dispersion agree on the sign, and span 0.49 eV, or 89% of r²SCAN+rVV10's value."}, {"quantity": "barrier, from the bound precursor to the saddle", "eV": {"r²SCAN+rVV10": 0.75, "HSE06-D3(BJ)": 0.74, "optB88-vdW": 0.75, "rev-vdW-DF2": 0.71, "ωB97M-V": 0.72}, "agreement": "The slab's 5 methods with dispersion span 0.04 eV, or 5% of r²SCAN+rVV10's value."}, {"quantity": "reaction energy with all the products on the surface, from the layer and the gas apart", "eV": {"r²SCAN+rVV10": -0.89, "HSE06-D3(BJ)": -1.18, "optB88-vdW": -1.03, "rev-vdW-DF2": -0.74, "ωB97M-V": -1.09}, "agreement": "The slab's 5 methods with dispersion agree on the sign, and span 0.44 eV, or 49% of r²SCAN+rVV10's value."}, {"quantity": "reaction energy with its last product in the gas, from the layer and the gas apart", "eV": {"r²SCAN+rVV10": 0.25, "HSE06-D3(BJ)": 0.24, "optB88-vdW": 0.37, "rev-vdW-DF2": 0.26, "ωB97M-V": 0.26}, "agreement": "The slab's 5 methods with dispersion agree on the sign, and span 0.13 eV, or 52% of r²SCAN+rVV10's value."}], "states": [{"state": "the reaction's top", "energy_eV": -0.55, "lengths_Å": {"Hf136–N128": 3.01, "Cl137–Si71": 2.21, "Hf136–Cl137": 2.64, "N128–Si71": 2.63}, "height_of_its_Hf_above_the_undisturbed_layer's_highest_heavy_atom_Å": -3.3, "bonded_neighbours_Å": {"Si71": "N66 1.74, N58 1.76, N70 1.82, Cl137 2.21", "N128": "N127 1.30, N129 1.35", "Hf136": "N129 2.20, N70 2.39, Cl140 2.33, Cl139 2.36, Cl138 2.38, Cl137 2.64", "Cl137": "Si71 2.21, Hf136 2.64"}, "bader_charges_e": {"Si71": 3.08, "N128": -0.17, "Hf136": 2.5, "Cl137": -0.73}, "gap_eV": {"r²SCAN+rVV10": 2.93, "HSE06-D3(BJ)": 3.78}, "dipole_e_Å": -0.1}, {"state": "the products on the surface", "energy_eV": -0.89, "lengths_Å": {"Hf136–N128": 2.22, "Cl137–Si71": 2.11, "Hf136–Cl137": 2.89, "N128–Si71": 4.41}, "height_of_its_Hf_above_the_undisturbed_layer's_highest_heavy_atom_Å": -2.9, "bonded_neighbours_Å": {"Si71": "N66 1.72, N70 1.74, N58 1.77, Cl137 2.11", "N128": "N127 1.30, N129 1.34, Hf136 2.22", "Hf136": "N129 2.20, N128 2.22, N72 2.45, Cl139 2.33, Cl138 2.39, Cl140 2.46, Cl137 2.89", "Cl137": "Si71 2.11, Hf136 2.89"}, "bader_charges_e": {"Si71": 3.13, "N128": -0.28, "Hf136": 2.5, "Cl137": -0.78}, "gap_eV": {"r²SCAN+rVV10": 2.94, "HSE06-D3(BJ)": 3.92}, "dipole_e_Å": -0.25}, {"state": "the surface without what leaves", "energy_eV": 0.25, "lengths_Å": {"Cl137–Si71": 2.06}, "bonded_neighbours_Å": {"Si71": "N66 1.74, N70 1.77, N58 1.79, Cl137 2.06", "Cl137": "Si71 2.06"}, "bader_charges_e": {"Si71": 3.13, "Cl137": -0.8}, "gap_eV": {"r²SCAN+rVV10": 2.51, "HSE06-D3(BJ)": 3.48}, "dipole_e_Å": 0.2}], "positions_Å": {"the reaction's top": "N58 -0.27 1.37 12.28; N66 2.17 2.65 12.46; N70 2.30 -0.06 13.45; Si71 1.23 1.39 13.22; N127 -1.55 0.35 15.30; N128 -0.29 0.22 15.01; N129 0.41 -0.33 16.02; Hf136 2.59 -0.13 15.81; Cl137 1.57 2.24 15.23; Cl138 4.83 0.62 15.48; Cl139 2.72 0.27 18.13; Cl140 2.92 -2.42 15.61"}, "notes_on_the_results": {"doubts": ["Its saddle wasn't followed down to the reactants and the products.", "Its saddle is so flat that the precursor's and the reacting atoms' vibrations show no unstable mode, so it may be only a shoulder."]}}], "rates": {"celsius": [150, 250, 350], "gas_pressure_Pa": 10, "log10_collisions_with_a_site_per_second": [4.2, 4.1, 4.1], "the_whole_molecule": {"vibrations": "estimated", "entropy_of_adsorption_J_per_mol_K_at_250_C_and_1_bar": -209, "desorption": {"log10_prefactor_per_second_at_250_C": 18.8, "arrhenius_activation_energy_eV_at_250_C": {"r²SCAN+rVV10": 1.3, "rev-vdW-DF2": 1.07, "optB88-vdW": 1.39, "HSE06-D3(BJ)": 1.55, "ωB97M-V": 1.58}, "log10_rate_constant_per_second": {"r²SCAN+rVV10": [3.4, 6.3, 8.3], "rev-vdW-DF2": [6.0, 8.5, 10.1], "optB88-vdW": [2.2, 5.4, 7.5], "HSE06-D3(BJ)": [0.3, 3.9, 6.3], "ωB97M-V": [0.0, 3.6, 6.0], "spread": [6.0, 4.9, 4.1]}}, "log10_share_of_sites_taken_if_it_did_not_react": {"r²SCAN+rVV10": [-0.1, -2.2, -4.2], "rev-vdW-DF2": [-1.8, -4.3, -6.0], "optB88-vdW": [0.0, -1.3, -3.5], "HSE06-D3(BJ)": [0.0, -0.2, -2.2], "ωB97M-V": [0.0, -0.1, -2.0], "spread": [1.8, 4.2, 4.0]}}, "reactions": [{"equation": "N–H* + HfCl₄ → N–HfCl₃* + HCl"}, {"equation": "[C₆H₄N₃]* + HfCl₄ → Cl* + [C₆H₄N₃]HfCl₃, where the inhibitor's group is in square brackets", "vibrations": "estimated", "over_its_transition_state_from_the_bound_molecule": {"log10_prefactor_per_second_at_250_C": 13.1, "arrhenius_activation_energy_eV_at_250_C": {"r²SCAN+rVV10": 0.79, "rev-vdW-DF2": 0.76, "optB88-vdW": 0.8, "HSE06-D3(BJ)": 0.78, "ωB97M-V": 0.77}, "log10_rate_constant_per_second": {"r²SCAN+rVV10": [3.7, 5.5, 6.7], "rev-vdW-DF2": [4.1, 5.8, 7.0], "optB88-vdW": [3.6, 5.4, 6.7], "HSE06-D3(BJ)": [3.8, 5.6, 6.8], "ωB97M-V": [4.0, 5.7, 6.9], "spread": [0.5, 0.4, 0.3]}}, "log10_reverse_rate_constant_per_second": {"r²SCAN+rVV10": [8.4, 9.3, 9.9], "rev-vdW-DF2": [8.0, 9.0, 9.7], "optB88-vdW": [7.9, 8.9, 9.6], "HSE06-D3(BJ)": [8.3, 9.2, 9.8], "ωB97M-V": [9.7, 10.4, 10.8], "spread": [1.8, 1.5, 1.2]}, "desorption_of_its_by_product": {"log10_prefactor_per_second_at_250_C": 20.4, "arrhenius_activation_energy_eV_at_250_C": {"r²SCAN+rVV10": 1.14, "rev-vdW-DF2": 1.0, "optB88-vdW": 1.4, "HSE06-D3(BJ)": 1.42, "ωB97M-V": 1.36}, "log10_rate_constant_per_second": {"r²SCAN+rVV10": [6.8, 9.4, 11.1], "rev-vdW-DF2": [8.5, 10.7, 12.3], "optB88-vdW": [3.7, 6.9, 9.0], "HSE06-D3(BJ)": [3.5, 6.7, 8.9], "ωB97M-V": [4.2, 7.3, 9.4], "spread": [5.0, 4.0, 3.4]}}, "log10_chance_that_a_colliding_molecule_reacts_before_it_leaves": {"r²SCAN+rVV10": [-1.4, -1.2, -1.7], "rev-vdW-DF2": [-2.0, -2.6, -3.1], "optB88-vdW": [-2.9, -2.0, -1.6], "HSE06-D3(BJ)": [-1.3, -0.8, -0.6], "ωB97M-V": [-1.6, -1.0, -0.7], "spread": [1.6, 1.8, 2.5]}, "log10_rate_per_site_per_second_if_it_were_the_only_reaction": {"r²SCAN+rVV10": [1.9, 2.9, 2.4], "rev-vdW-DF2": [2.1, 1.5, 1.0], "optB88-vdW": [-0.7, 2.1, 2.5], "HSE06-D3(BJ)": [-1.0, 2.9, 3.5], "ωB97M-V": [-1.6, 2.5, 3.4], "spread": [3.7, 1.4, 2.5]}}]}}, "run_times": ["annealing of the layer with the learned potential PET-MAD and D3(BJ), 2 runs (135 to 145 atoms): 420 to 458 s each on 16 vCPUs (AMD EPYC).", "search for the precursor's poses on the layer with the learned potential PET-MAD and D3(BJ), 2 runs (140 to 150 atoms): 729 to 976 s each on 16 vCPUs (AMD EPYC).", "search for the precursor's reaction in the layer with the learned potential PET-MAD and D3(BJ), 4 runs (140 to 150 atoms): 2,872 to 3,908 s each on 16 vCPUs (AMD EPYC).", "r²SCAN+rVV10 relaxation of a molecule in the DFT code, with the learned potential PET-MAD choosing the steps, 2 runs (2 to 5 atoms): 12 to 25 s each on 8 vCPUs (AMD EPYC).", "r²SCAN+rVV10 single point of a molecule in the DFT code, with a search for lower electronic states, 2 runs (2 to 5 atoms): 12 to 30 s each on 8 vCPUs (AMD EPYC).", "r²SCAN+rVV10 relaxation, with the learned potential PET-MAD choosing the steps, 19 runs (123 to 150 atoms): 15 to 207 s each on 16 vCPUs (AMD EPYC, Intel Xeon).", "anneals by molecular dynamics, and relaxations with a learned potential, and not DFT, 6 runs (140 to 150 atoms): 57 to 194 s each on one shared H100.", "r²SCAN+rVV10 single point, with a search for lower electronic states, 14 runs (123 to 150 atoms): 82 to 412 s each on 16 vCPUs (AMD EPYC, Intel Xeon).", "r²SCAN+rVV10 held relaxation, with the learned potential PET-MAD choosing the steps, 2 runs (150 atoms): 30 to 173 s each on 16 vCPUs (AMD EPYC, Intel Xeon).", "r²SCAN+rVV10 search for a saddle in the DFT code, with the learned potential PET-MAD choosing the steps, 3 runs (140 to 150 atoms): 69 to 3,713 s each on 16 vCPUs (AMD EPYC, Intel Xeon).", "r²SCAN+rVV10 relaxation of a molecule in the DFT code, with the learned potential PET-MAD choosing the steps, 2 runs (17 atoms): 47 to 55 s each on 16 vCPUs (AMD EPYC).", "r²SCAN+rVV10 single point of a molecule in the DFT code, with a search for lower electronic states, 2 runs (17 atoms): 54 to 239 s each on 16 vCPUs (AMD EPYC, Intel Xeon).", "rev-vdW-DF2 single point, with a search for lower electronic states, 2 runs (135 to 145 atoms): 40 to 168 s each on 16 vCPUs (AMD EPYC, Intel Xeon).", "optB88-vdW single point, with a search for lower electronic states, 2 runs (135 to 145 atoms): 46 to 130 s each on 16 vCPUs (AMD EPYC, Intel Xeon).", "HSE06-D3(BJ) single point, with a search for lower electronic states, 2 runs (135 to 145 atoms): 128 to 351 s each on 16 vCPUs (AMD EPYC, Intel Xeon).", "ωB97M-V single point, with a search for lower electronic states, 2 runs (135 to 145 atoms): 526 to 857 s each on 16 vCPUs (AMD EPYC).", "rev-vdW-DF2 single point of a molecule in the DFT code, with a search for lower electronic states, 2 runs (2 to 5 atoms): 10 to 24 s each on 8 vCPUs (AMD EPYC).", "optB88-vdW single point of a molecule in the DFT code, with a search for lower electronic states, 2 runs (2 to 5 atoms): 10 to 24 s each on 8 vCPUs (AMD EPYC).", "HSE06-D3(BJ) single point of a molecule in the DFT code, with a search for lower electronic states, 2 runs (2 to 5 atoms): 10 to 21 s each on 8 vCPUs (AMD EPYC).", "ωB97M-V single point of a molecule in the DFT code, with a search for lower electronic states, 2 runs (2 to 5 atoms): 26 to 46 s each on 8 vCPUs (AMD EPYC).", "rev-vdW-DF2 single point of a molecule in the DFT code, with a search for lower electronic states, 2 runs (17 atoms): 26 to 61 s each on 16 vCPUs (AMD EPYC, Intel Xeon).", "optB88-vdW single point of a molecule in the DFT code, with a search for lower electronic states, 2 runs (17 atoms): 34 to 40 s each on 16 vCPUs (AMD EPYC, Intel Xeon).", "HSE06-D3(BJ) single point of a molecule in the DFT code, with a search for lower electronic states, 2 runs (17 atoms): 39 to 151 s each on 16 vCPUs (AMD EPYC, Intel Xeon).", "ωB97M-V single point of a molecule in the DFT code, with a search for lower electronic states, 2 runs (17 atoms): 100 to 201 s each on 16 vCPUs (AMD EPYC).", "rev-vdW-DF2 single points on 6 structures in the DFT code, with a search for lower electronic states, 2 runs (140 to 150 atoms): 212 to 256 s each on 16 vCPUs (AMD EPYC).", "optB88-vdW single points on 6 structures in the DFT code, with a search for lower electronic states, 2 runs (140 to 150 atoms): 286 to 315 s each on 16 vCPUs (AMD EPYC).", "HSE06-D3(BJ) single points on 6 structures in the DFT code, with a search for lower electronic states, 2 runs (140 to 150 atoms): 2,613 to 3,925 s each on 16 vCPUs (AMD EPYC, Intel Xeon).", "ωB97M-V single points on 6 structures in the DFT code, with a search for lower electronic states, 2 runs (140 to 150 atoms): 3,123 to 10,060 s each on 16 vCPUs (AMD EPYC, Intel Xeon).", "r²SCAN+rVV10 force constants by finite differences in the DFT code, 3 runs (135 to 140 atoms): 451 to 1,148 s each on 16 vCPUs (AMD EPYC, Intel Xeon).", "r²SCAN+rVV10 force constants by finite differences in the DFT code (5 atoms): 136 s on 8 vCPUs (Intel Xeon)."]}